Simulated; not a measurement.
{"formula": "ZnAl2Se2S2", "space_group": "C2", "property": "electric field gradients and quadrupole couplings", "method": {"name": "r²SCAN", "program": "dft", "known_error": "In our tests on 74 crystals, 83 quadrupole couplings of various elements lay typically 10% from the measured ones, and within 25% four times in five, though small ones can be far off."}, "notes": ["The gradients are for atoms at rest. Vzz is the tensor's principal value of largest size. A coupling is the size of eQVzz/h, for the isotope's tabulated quadrupole moment Q (Stone, IAEA, INDC(NDS)-0833, 2021). A site's number counts its element's sites in the structure's order.", "The remaining notes are on the crystal's structure and ground state.", "The gap in r²SCAN is typically 20 to 30% too narrow, by our tests."], "caution": "Some of these results are doubtful; see the notes after them.", "values": {"sites": {"Zn": {"Vzz_1e21_V_per_m2": -1.08, "asymmetry": 0.94, "isotope": "67Zn", "quadrupole_coupling_size_MHz": 3.2, "highest_NQR_line_MHz": 0.855}, "Al1": {"Vzz_1e21_V_per_m2": -0.34, "asymmetry": 0.91, "Vzz_axis": "at 42° to its shortest bond (to S)", "isotope": "27Al", "quadrupole_coupling_size_MHz": 1.2, "highest_NQR_line_MHz": 0.321}, "Al2": {"Vzz_1e21_V_per_m2": 0.21, "asymmetry": 0.62, "Vzz_axis": "at 87° to its shortest bond (to S)", "isotope": "27Al", "quadrupole_coupling_size_MHz": 0.738, "highest_NQR_line_MHz": 0.208}, "Se": {"Vzz_1e21_V_per_m2": -15.1, "asymmetry": 0.24}, "S": {"Vzz_1e21_V_per_m2": -8.18, "asymmetry": 0.18, "isotope": "33S", "quadrupole_coupling_size_MHz": 13.7, "highest_NQR_line_MHz": 6.9}}}, "structure": {"cell": {"a": 7.628, "b": 10.602, "c": 5.439, "beta": 134.18}, "sites": [["Zn", "2a", 0, 0, 0], ["Al", "2a", 0, 0.4998, 0], ["Al", "2b", 0, 0.7402, 0.5], ["Se", "4c", 0.2345, 0.3641, 0.4903], ["S", "4c", 0.2372, 0.624, 0.9884]], "relaxed_in": "r²SCAN", "starting_structure": "a calculated one from the Materials Project"}, "ground_state": {"method": "r²SCAN", "program": "dft", "energy_above_hull_meV_per_atom": 9, "magnetic_order": "none"}, "notes_on_the_results": {"notes": ["By Löwdin's projections, Al1's p orbital along the axis of Vzz holds 0.54 electrons, and the two across it 0.54 each on average; Al2's p orbital along the axis of Vzz holds 0.55 electrons, and the two across it 0.55 each on average. These counts move charge from anions to cations, so they compare only between sites with like neighbours, and to about 0.03 electron. In our tests an imbalance of under 0.2 electron followed the gradient poorly.", "Where the asymmetry is near 1, Vzz's sign and axis say little.", "The remaining notes are on the crystal's structure and ground state.", "Learned potentials relaxed some other structures of this formula and put them higher, and DFT didn't calculate them, so one may still be lower."]}, "run_times": {"this_property": ["r²SCAN single point with electric field gradients (7 atoms, 245 k-points): 17 s on 4 vCPUs (AMD EPYC).", "r²SCAN single point (7 atoms, 245 k-points): 19 s on 4 vCPUs (AMD EPYC).", "Together these used 2.4 vCPU-minutes."]}}